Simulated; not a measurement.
{"formula": "Cu3TeS", "space_group": "P2_1/m", "property": "Bader charges", "method": {"name": "r²SCAN+rVV10, with Bader's analysis of the density", "program": "our DFT code", "known_error": "In our tests on over 100 crystals, our DFT code's and VASP's mean charges of an element differed by 0.01 e in the median, and by about 0.3 e at most, in perchlorates, where our DFT code's match a calculation with all the electrons."}, "notes": ["Sites are numbered by element in the order of the structure's list, and are given only where an element's atoms differ by 0.05 e or more.", "A Bader charge is not an oxidation state: in a salt it's usually smaller, and in an alloy it also counts how the atoms share the space.", "Our own script averages the atoms' charges, and gives any maximum of the density on a bond between two like atoms of a non-metal or metalloid to those atoms.", "Electrons between the atoms, as in an electride, count as an atom's unless the density has a maximum there.", "The values leave out spin–orbit coupling."], "caution": "The crystal's structure or ground state is in some doubt; see the notes after the results.", "structure": {"cell": {"a": 5.409, "b": 4.105, "c": 8.151, "beta": 90.73}, "sites": [["Cu", "2e", 0.0055, 0.25, 0.3075], ["Cu", "2e", 0.4966, 0.25, 0.3069], ["Cu", "2e", 0.5769, 0.25, 0.8832], ["Te", "2e", 0.2446, 0.25, 0.604], ["S", "2e", 0.2419, 0.25, 0.0852]], "relaxed_in": "r²SCAN+rVV10", "starting_structure": "a calculated one from the Alexandria database"}, "values": {"mean_charges_e": {"Cu": 0.37, "Te": -0.31, "S": -0.79}, "charges_of_unlike_sites_e": {"Cu1": 0.32, "Cu2": 0.28, "Cu3": 0.5}, "mean_basin_volumes_Å3": {"Cu": 13.7, "Te": 27.5, "S": 21.9}}, "ground_state": {"method": "r²SCAN+rVV10", "program": "our DFT code", "energy_above_hull_meV_per_atom": 78, "magnetic_order": "none"}, "notes_on_the_results": {"notes": ["The remaining notes are on the crystal's structure and ground state.", "The crystal's relaxation moved far from the starting structure.", "The crystal's strongest bonds, judged by their lengths, formed layers before its relaxation, and now form a three-dimensional network.", "Started from a learned potential's guess instead, DFT relaxes the crystal into another form, with space group P2_1/m and 18.81 Å³ per atom, which is 19 meV per atom lower, and which the energy above the hull doesn't count."]}, "run_times": {"this_property": ["Our DFT code, r²SCAN+rVV10 single point with Bader charges (10 atoms, 500 k-points): 20 s on 16 vCPUs (AMD EPYC)."]}}